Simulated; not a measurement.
{"formula": "Cu3NbTe3S", "space_group": "R3m", "property": "band gap", "method": {"name": "HSE06, without phonons or spin–orbit coupling, but for the values that name the coupling", "program": "dft", "known_error": "In our tests on nine compounds of Cu with an early transition metal, HSE06 was usually too wide, by 0.3 eV on average, and in two such oxides of Ag it was within 0.25."}, "notes": ["The change that spin–orbit coupling makes to the gap is from HSE06 made self-consistent with it.", "Coordinates of k are in the reciprocal axes of the conventional cell."], "structure": {"cell": {"a": 8.12, "c": 10.241}, "sites": [["Cu", "9b", 0.1605, 0.8395, 0], ["Nb", "3a", 0, 0, 0.1706], ["Te", "9b", 0.1777, 0.8223, 0.2547], ["S", "3a", 0, 0, 0.9445]], "relaxed_in": "r²SCAN+rVV10", "starting_structure": "a calculated one, made by putting other elements into a structure from the Materials Project or the Crystallography Open Database and relaxing it with the learned potential PET-OMat"}, "values": {"band_gap_eV": 1.44, "gap_type": "indirect", "valence_top_at": "zone-boundary point k = (0, 0, 1.5)", "conduction_bottom_at": "zone-boundary point k = (0.5, 0, 0.5)", "least_direct_gap_eV": 2.15, "least_direct_gap_at": "zone-boundary point k = (0.5, 0, 0.5)", "band_gap_with_spin_orbit_eV": 1.39, "least_direct_gap_with_spin_orbit_eV": 2.13}, "ground_state": {"method": "r²SCAN+rVV10", "program": "dft", "energy_above_hull_meV_per_atom": 22, "band_gap_eV": 1.0, "band_gap_with_spin_orbit_eV": 0.96, "magnetic_order": "none"}, "run_times": {"this_property": ["HSE06 single point with band energies, 2 runs (8 atoms): 16 s (3×3×3 k-mesh, bands at 2 k-points) and 45 s (108 k-points, bands at 4 k-points) on 16 vCPUs (AMD EPYC).", "HSE06+SOC single point with band energies (8 atoms, 3×3×3 k-mesh, bands at 2 k-points): 2.1 min on 16 vCPUs (AMD EPYC).", "Together these used 50 vCPU-minutes."]}}